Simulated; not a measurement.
{"formula": "ScMoB4", "space_group": "P6/mmm", "property": "plasma frequency and Fermi velocity", "method": {"name": "r²SCAN", "program": "The DFT code and BoltzTraP2 26.3.1", "known_error": "In our tests on 28 metals, its plasma frequencies missed the measured ones by 13% in the median and were mostly too high, most of all in the magnets Fe and FeSn, at 1.7 and 2.6 times the measured."}, "notes": ["BoltzTraP2 interpolated the bands from 1690 irreducible k-points. The sums over the Fermi surface are at 300 K, without spin–orbit coupling. The plasma frequency is Drude's, unscreened. All electrons are taken to have one mean free path λ, which isn't calculated. Correlations that make electrons heavier are left out."], "caution": "The crystal's structure or ground state is in some doubt; see the notes after the results.", "values": {"plasma_frequency_eV": 5.68, "rms_fermi_velocity_1e5_m_per_s": 6.21, "resistivity_times_mean_free_path_1e-16_ohm_m2": 9.99, "lowest_plasma_frequency_eV": 4.9, "highest_plasma_frequency_eV": 6.04, "resistivity_times_mean_free_path_along_best_axis_1e-16_ohm_m2": 9.09, "resistivity_times_mean_free_path_along_worst_axis_1e-16_ohm_m2": 12.5}, "structure": {"cell": {"a": 3.068, "c": 6.773}, "sites": [["Sc", "1a", 0, 0, 0], ["Mo", "1b", 0, 0, 0.5], ["B", "4h", "1/3", "2/3", 0.2588]], "relaxed_in": "r²SCAN", "starting_structure": "a calculated one from the Open Quantum Materials Database"}, "ground_state": {"method": "r²SCAN", "program": "dft", "energy_above_hull_meV_per_atom": 74, "magnetic_order": "none"}, "notes_on_the_results": {"notes": ["The plasma frequency is 6.04 eV in the ab plane and 4.90 along c, with a root mean square of 5.68. On their own k-mesh, these sums have 0.30 states per eV and atom at the Fermi level.", "The resistivity times λ is 9.09 × 10⁻¹⁶ Ω m² in the ab plane and 12.5 along c, with a harmonic mean of 9.99.", "The remaining notes are on the crystal's structure and ground state.", "Another structure of this formula, one from OQMD in space group Immm, lies 40 meV per atom below the crystal."]}, "run_times": {"this_property": ["r²SCAN single point with band energies, 5 runs (6 atoms, 1,014 k-points): from 7 s (bands at 288 k-points) to 11 s (bands at 320 k-points) on 4 vCPUs, summing to 44 s.", "r²SCAN single point with band energies, 2 runs (6 atoms, 1,014 k-points): 3 s (bands at 728 k-points) and 8 s (bands at 1,690 k-points) on 16 vCPUs (Intel Xeon).", "BoltzTraP2, band interpolation and Boltzmann transport, 4 runs (6 atoms, 4 bands): from 7 s (108 irreducible k-points) to 23 s (1,690 irreducible k-points) on 4 vCPUs (AMD EPYC), summing to 46 s.", "Together these used 8.9 vCPU-minutes."]}}